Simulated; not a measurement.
{"formula": "GdYO2Se", "space_group": "P3m1", "property": "Bader charges", "method": {"name": "r²SCAN, with Bader's analysis of the density", "program": "our DFT code", "known_error": "In our tests on over 100 crystals, our DFT code's and VASP's mean charges of an element differed by 0.01 e in the median, and by about 0.3 e at most, in perchlorates, where our DFT code's match a calculation with all the electrons."}, "notes": ["A Bader charge is not an oxidation state: in a salt it's usually smaller, and in an alloy it also counts how the atoms share the space.", "Our own script averages the atoms' charges, and gives any maximum of the density on a bond between two like atoms of a non-metal or metalloid to those atoms.", "The remaining notes are on the crystal's structure and ground state.", "The gap in r²SCAN is typically 20 to 30% too narrow, by our tests.", "r²SCAN can choose the wrong magnetic order, or give one to a crystal that really has none."], "values": {"mean_charges_e": {"Gd": 2.05, "Y": 2.14, "O": -1.42, "Se": -1.35}, "mean_basin_volumes_Å3": {"Gd": 15.3, "Y": 13.4, "O": 14.7, "Se": 30.3}}, "structure": {"cell": {"a": 3.862, "c": 6.839}, "sites": [["Gd", "1a", 0, 0, 0], ["Y", "1b", "1/3", "2/3", 0.4189], ["O", "1a", 0, 0, 0.3373], ["O", "1b", "1/3", "2/3", 0.087], ["Se", "1c", "2/3", "1/3", 0.707]], "relaxed_in": "r²SCAN", "starting_structure": "a calculated one from the Open Quantum Materials Database"}, "ground_state": {"method": "r²SCAN", "program": "our DFT code", "energy_above_hull_meV_per_atom": 2, "magnetic_order": "antiferromagnetic"}, "run_times": {"this_property": ["Our DFT code, r²SCAN single point with Bader charges (10 atoms, 288 k-points, spin-polarised): 35 s on 16 vCPUs (Intel Xeon)."]}}